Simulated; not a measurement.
{"step": "CH3CHC* → CH2CHC* + H*", "face": "D0₂₃-ZrAl₃(110)", "about": "Part of a network of reactions for the thermal atomic layer deposition of ZrAl3 on itself. The slab was cut from the crystal at rev-vdW-DF2's lattice (a = 4.007, c = 17.296 Å), and is 8.6 Å thick, with its lowest 57% of atoms held and Al outermost. In rev-vdW-DF2 it had the lowest surface energy of 26 endings of 5 low-index faces that aren't polar, each in its smallest cell, at chemical potentials midway between those of the film's equilibria with its two neighbouring solids. In rev-vdW-DF2's tests of this slab with Cl, CO and an adatom, a finer k-mesh than the energies' moved an energy of adsorption by up to 0.03 eV (1.9%), a wider cell (where the site was the same) by 0.01 eV (0.7%), and more held layers by 0.05 eV (3.6%), where the percentages are of those energies' mean size. The film is taken to be this form of the crystal, though it may grow in another, or be amorphous.", "method": "Plane-wave PAW DFT in our DFT code. rev-vdW-DF2 made the structures and vibrations, from starts that learned potentials proposed, and r²SCAN+rVV10, optB88-vdW and RPBE are single points on those structures. optB88-vdW is close kin to rev-vdW-DF2, so their agreement shows little, and RPBE has no dispersion, so it binds large fragments too weakly. A star marks what is adsorbed. Each fragment is alone in its cell on a clean face, where a film that grows is crowded and rough. Energies are electronic, with no zero-point energy unless they say so. The slab is Al66Zr18, with its lowest 48 atoms held, in a cell of 1.47 nm² by 25 Å, with a dipole correction. Its k-mesh is 2×2 shifted for structures and 3×3 shifted for energies, which are extrapolated from a Gaussian smearing of 0.2 eV. Each energy had a search for lower electronic states. rev-vdW-DF2's also tested for a magnet, and the other methods have spin only where it found one. Wavenumbers are with the slab held still, so by the reduced mass the stretch of a bond to one of its atoms is too low, by up to about half where that atom is much the lighter. Reactants and products are each at their lowest found, and apart, from runs that aren't among those timed here. Atoms count as bonded within 1.22 times the sum of their covalent radii plus 0.1 Å, and hollows of different stacking aren't told apart.", "search": "The learned potential PET-MAD began 18 scans and 40 guesses with the bonds half made, and refined the lowest, which it also tried at 24 other places. Another learned potential climbed from 32 copies of the lowest tops. DFT tried 2 of the lowest paths, and a lower one may exist. Moves between sites and conformers are taken to be faster than the step. One calculator jumped between all these structures, which is the likely cause of any warning on its trajectory's energy.", "known_errors": ["Against 15 barriers of small molecules on Ru, Rh, Ir and NiAl, derived from measurements (three are those of functionals that match molecular beams, one of them RPBE), the mean absolute error was 0.41 eV (46% of the mean size) in rev-vdW-DF2, 0.50 (55%) in r²SCAN+rVV10, 0.35 (39%) in optB88-vdW and 0.16 (18%) in RPBE. On average rev-vdW-DF2 put the 7 from the gas 0.56 eV (77%) too low, the 5 splittings on the surface 0.29 eV (31%) too low and the 3 recombinations 0.28 eV (22%) too high. In rev-vdW-DF2, 29 differences between them of over 0.2 eV (0.87 on average) were 58% off, and 86% had the right sign. So rev-vdW-DF2 missed our pass mark (0.2 eV and 25%, with differences under 50% off and 85% right in sign). RPBE met it. Trends between faces are barely tested. No measured case had a halogen, a precursor or a large ligand, or was on Mo or a silicide.", "A random 162 steps were searched again on PET-MAD alone, about three times as hard and from another seed. In rev-vdW-DF2 its top was over 0.1 eV lower (about 14% of a typical barrier) in 24, and that much higher in 11. Only 10 of the lower ones were converged saddles that lead to the products, and those were at most 0.5 eV lower.", "As a test of the program alone, VASP made r²SCAN+rVV10 single points on the same structures for 1099 steps of smaller fragments without spin. Its barriers differed from our DFT code's by a mean 0.004 eV (0.6% of their mean size), and by at most 0.03."], "outcome": "The top is a saddle that was converged on DFT's forces, with a negative curvature along its mode. DFT relaxations from its two sides gave the structures before and after it. Those could stop at 0.05 eV/Å, so either may be a shelf and no true minimum.", "top_above_the_reactants_eV": {"rev-vdW-DF2": 1.18, "r²SCAN+rVV10": 1.24, "optB88-vdW": 1.24, "RPBE": 1.26, "range": "0.08 eV, 7% of their mean size (0.06 eV without RPBE)"}, "reaction_energy_eV": {"rev-vdW-DF2": 0.11, "r²SCAN+rVV10": 0.14, "optB88-vdW": 0.11, "RPBE": 0.21, "range": "0.10 eV, 70% of their mean size (0.03 eV without RPBE)", "signs": "agree"}, "rates": {"about": "By transition-state theory, at kT/h over the highest in free energy of the top and the two sides, with no tunnelling, diffusion or count of equivalent paths. Where two fragments meet, a constant is per site, and is to be multiplied by both coverages. The adsorbate's atoms vibrate harmonically on a rigid slab, with imaginary modes and those under 50 cm⁻¹ raised to that, which understates the entropy of what is loosely bound.", "°C": [200, 300, 400], "forward": {"rev-vdW-DF2_zero_point_change_to_the_top_eV": -0.17, "rev-vdW-DF2_prefactor_over_the_top_at_300_°C_per_s": "3.3e+12", "log10_rate_constant_per_s": {"rev-vdW-DF2": [1.7, 3.6, 5.0], "r²SCAN+rVV10": [1.1, 3.1, 4.6], "optB88-vdW": [1.1, 3.2, 4.6], "RPBE": [0.8, 2.9, 4.4], "range": [0.9, 0.7, 0.6], "range_without_RPBE": [0.6, 0.5, 0.4]}}, "backward": {"rev-vdW-DF2_zero_point_change_to_the_top_eV": -0.02, "rev-vdW-DF2_prefactor_over_the_top_at_300_°C_per_s": "1.7e+13", "log10_rate_constant_per_s": {"rev-vdW-DF2": [1.9, 4.0, 5.4], "r²SCAN+rVV10": [1.6, 3.7, 5.2], "optB88-vdW": [1.4, 3.5, 5.0], "RPBE": [2.1, 4.1, 5.5], "range": [0.7, 0.6, 0.5], "range_without_RPBE": [0.5, 0.5, 0.4]}}}, "in_rev-vdW-DF2": {"apart": {"CH3CHC*": "C to 2 Al and 1 Zr; C to 1 Zr", "CH2CHC*": "C to 2 Al and 1 Zr; C to 1 Zr; C to 1 Al", "H*": "H to 2 Al"}, "along_the_path": {"before": {"eV_against_the_top_on_the_structures_mesh": -1.18, "parting_C4–H7_Å": 1.1, "bonded": "C to 2 Al and 1 Zr; C to 1 Zr"}, "top": {"eV_against_the_top_on_the_structures_mesh": 0.0, "parting_C4–H7_Å": 1.67, "bonded": "C to 2 Al and 1 Zr; C to 1 Zr; C to 1 Al; H to 1 Al"}, "after": {"eV_against_the_top_on_the_structures_mesh": -0.95, "parting_C4–H7_Å": 2.67, "bonded": "C to 2 Al and 1 Zr; C to 1 Zr; C to 1 Al; H to 2 Al"}}, "at_the_top": {"bonds_to_the_slab_Å": {"C1–Al(s)": [1.96, 1.98], "C1–Zr(s)": [2.44], "C2–Zr(s)": [2.75], "C4–Al(s)": [2.45], "H7–Al(s)": [1.72]}, "own_bonds_Å": {"C1–C2": 1.41, "C2–H3": 1.11, "C2–C4": 1.46, "C4–H5": 1.1, "C4–H6": 1.09}, "bader_charge_e": -2.42, "bader_charges_e": {"C1": -1.58, "C2": -0.15, "H3": -0.02, "C4": -0.21, "H5": 0.03, "H6": 0.03, "H7": -0.53}, "work_function_eV": {"clean": 4.21, "with_it": 4.08}, "d_band_centre_of_the_bonded_atoms_when_clean_eV": 1.24, "largest_move_of_a_slab_atom_Å": 0.22, "wavenumbers_cm-1": "1140i 142 168 260 319 370 437 455 615 807 823 981 993 1117 1215 1338 1387 1515 2867 2984 3071", "structure_Å": "C1 0.00 0.00 0.60; C2 0.91 -0.81 1.30; H3 0.58 -1.81 1.65; C4 2.18 -0.40 1.91; H5 2.30 0.69 2.01; H6 2.48 -0.95 2.81; H7 3.73 -0.34 1.31; Zr(s) 0.90 -0.98 -1.44; Al(s) -1.76 -0.50 -0.15; Al(s) 0.38 1.76 -0.17; Al(s) 3.36 -1.42 0.02"}}, "run_times": ["a search for a fragment's poses with the learned potential PET-MAD (91 atoms): 638 s on 16 vCPUs (Intel Xeon).", "a search for a step's saddles with the learned potential PET-MAD (91 atoms): 1,532 s on 16 vCPUs (Intel Xeon).", "rev-vdW-DF2 search for a saddle and its ends in our DFT code, with the learned potential PET-MAD choosing the steps (91 atoms): 834 s on 16 vCPUs (AMD EPYC).", "rev-vdW-DF2 relaxation of a slab in our DFT code (84 atoms): 34 s on 16 vCPUs (Intel Xeon).", "rev-vdW-DF2 single point on a slab in our DFT code, with a search for lower electronic states, 3 runs (84 to 91 atoms): 63 to 324 s each on 16 vCPUs (AMD EPYC, Intel Xeon).", "r²SCAN+rVV10 single point on a slab in our DFT code, with a search for lower electronic states, 2 runs (84 to 91 atoms): 99 to 270 s each on 16 vCPUs (AMD EPYC, Intel Xeon).", "optB88-vdW single point on a slab in our DFT code, with a search for lower electronic states, 2 runs (84 to 91 atoms): 56 to 83 s each on 16 vCPUs (AMD EPYC, Intel Xeon).", "RPBE single point on a slab in our DFT code, with a search for lower electronic states, 2 runs (84 to 91 atoms): 31 to 43 s each on 16 vCPUs (AMD EPYC, Intel Xeon).", "searches for saddles and their ends with a learned potential, and not DFT (91 atoms): 24 s on one shared H100.", "rev-vdW-DF2 force constants of an adsorbate by finite differences in our DFT code, 2 runs (91 atoms): 440 to 443 s each on 16 vCPUs (AMD EPYC, Intel Xeon)."]}